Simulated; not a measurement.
{"formula": "Zr6Pd5Au", "space_group": "C2/m", "property": "plasma frequency and Fermi velocity", "method": {"name": "r²SCAN", "program": "The DFT code and BoltzTraP2 26.3.1", "known_error": "In our tests on 28 metals, its plasma frequencies missed the measured ones by 13% in the median and were mostly too high, most of all in the magnets Fe and FeSn, at 1.7 and 2.6 times the measured."}, "notes": ["BoltzTraP2 interpolated the bands from 11993 irreducible k-points. The sums over the Fermi surface are at 300 K, without spin–orbit coupling. The plasma frequency is Drude's, unscreened. All electrons are taken to have one mean free path λ, which isn't calculated. Correlations that make electrons heavier are left out."], "values": {"plasma_frequency_eV": 4.19, "rms_fermi_velocity_1e5_m_per_s": 3.77, "resistivity_times_mean_free_path_1e-16_ohm_m2": 11.5, "lowest_plasma_frequency_eV": 2.82, "highest_plasma_frequency_eV": 5.38, "resistivity_times_mean_free_path_along_best_axis_1e-16_ohm_m2": 7.11, "resistivity_times_mean_free_path_along_worst_axis_1e-16_ohm_m2": 22.3}, "structure": {"cell": {"a": 14.984, "b": 5.954, "c": 5.147, "beta": 105.01}, "sites": [["Zr", "4g", 0, 0.2484, 0], ["Zr", "8j", 0.1704, 0.2487, 0.723], ["Pd", "2c", 0, 0, 0.5], ["Pd", "4i", 0.164, 0, 0.2466], ["Pd", "4i", 0.3357, 0, 0.7529], ["Au", "2d", 0, 0.5, 0.5]], "relaxed_in": "r²SCAN", "starting_structure": "a calculated one from the Alexandria database"}, "ground_state": {"method": "r²SCAN", "program": "dft", "energy_above_hull_meV_per_atom": 75, "magnetic_order": "none"}, "notes_on_the_results": {"notes": ["The plasma frequency is 5.38 eV along b, 3.96 at 10° from the normal to the ab plane and 2.82 at 10° from a, with a root mean square of 4.19. On their own k-mesh, these sums have 0.87 states per eV and atom at the Fermi level.", "The resistivity times λ is 7.11 × 10⁻¹⁶ Ω m² along b, 13.3 at 12° from the normal to the ab plane and 22.3 at 12° from a, with a harmonic mean of 11.5."]}, "run_times": {"this_property": ["r²SCAN single point with band energies, 31 runs (12 atoms, 224 k-points): from 15 s (bands at 112 k-points) to 58 s (bands at 922 k-points) on 16 vCPUs, summing to 19 min.", "BoltzTraP2, band interpolation and Boltzmann transport, 4 runs (12 atoms): from 3 s (11 bands, 112 irreducible k-points) to 23 s (12 bands, 2,107 irreducible k-points) on 4 vCPUs (AMD EPYC), summing to 35 s.", "BoltzTraP2, band interpolation and Boltzmann transport, 2 runs (12 atoms, 12 bands): 73 s (5,688 irreducible k-points) and 6.8 min (11,993 irreducible k-points) on 32 vCPUs.", "Together these used 9.3 vCPU-hours."]}}